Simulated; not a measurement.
{"formula": "Fe3Co", "space_group": "P4/mmm", "property": "relaxed structure and formation energy", "method": {"name": "r²SCAN", "program": "dft", "known_error": "On magnetic metals in our tests, it missed measured formation enthalpies by 0.08 eV per atom and volumes by 2% on average. Its competing phases and elements may have used one too. Put on one zero, their energies agreed within 0.13 meV per atom in nine of ten, but about one magnetic run in fifty ended in another state."}, "notes": ["A learned potential took the relaxation's first steps, and DFT finished it. No distortion of lower symmetry was looked for, except any that an order of spins or orbitals brings, so the crystal may be unstable against one.", "The hull is built from a list of measured and predicted phases of these elements, in the same method. Most of those were relaxed by a learned potential and then loosely by DFT, which in a few left the potential's cell as it was.", "In our tests the cohesive energies of 22 transition metals missed by 0.4 eV per atom on average, and a compound carries its elements' errors in proportion.", "The states at the Fermi level are averaged over about 0.1 eV.", "A label such as Fe1 counts that element's sites, in the structure's order.", "The formation energy is relative to ferromagnetic bcc Fe and ferromagnetic fcc Co (lower in r²SCAN than its usual form).", "The relaxed crystal is itself among the listed phases, one from the Materials Project.", "r²SCAN puts the magnetic metals Cr, Fe and Co too low in energy beside many of their compounds, so one that has been made can seem unstable, most of all where that element is among its competing phases. In our tests, the formation energies of CoSb, Co₂P, Zr₂Co, HfCo₂, FeGe, FeSi and Cr₃Si lay about 0.1 to 0.2 eV per atom above measured ones, but those of Pt's alloys with Cr or Fe (CrPt₃, FePt, FePt₃ and Fe₃Pt) lay about as far below.", "r²SCAN can give a metal moments that are too large, or that the real one lacks, and can choose the wrong order."], "values": {"formation_energy_eV_per_atom": -0.125, "energy_above_hull_meV_per_atom": 5, "cohesive_energy_eV_per_atom": 4.81, "band_gap_eV": 0.0, "states_at_fermi_level_per_eV_per_atom": 0.31, "unenhanced_sommerfeld_coefficient_mJ_per_K2_per_mol_of_atoms": 0.73, "density_g_per_cm3": 8.21, "volume_Å3_per_atom": 11.46, "magnetic_order": "ferromagnetic", "kind_of_order_is_decided_in_this_method": true, "net_moment_μB_per_formula_unit": 9.77, "dimensions_of_bonding": 3, "is_polar": false, "nearest_neighbours_Å": {"Fe–Co": 2.46, "Fe–Fe": 2.46}, "neighbours": {"Fe1": "10 Fe (8 at 2.46 and 2 at 2.83 Å) and 4 Co at 2.84 Å", "Fe2": "10 Fe (4 at 2.46, 2 at 2.83 and 4 at 2.84 Å) and 4 Co at 2.46 Å", "Co": "12 Fe (8 at 2.46 and 4 at 2.84 Å) and 2 Co at 2.83 Å"}, "lowest_mixture_of_other_formulas": [{"formula": "Fe5Co2", "space_group": "R-3m", "share_of_atoms": 0.583, "formation_energy_eV_per_atom": -0.146, "structure_is_from": "Alexandria"}, {"formula": "Fe4Co", "space_group": "I4/mmm", "share_of_atoms": 0.417, "formation_energy_eV_per_atom": -0.109, "structure_is_from": "Alexandria"}], "energy_above_that_mixture_meV_per_atom": 5}, "measured": ["Measured on Fe3Co (phase not stated): saturation moment per atom 2.5 μB (approximate peak value of Fe-Co alloys near this composition).", "Measured on Fe0.75Co0.25 (alloy, Im-3m): saturation moment per atom 2.45 μB (magnetization)."], "structure": {"cell": {"a": 4.022, "c": 2.834}, "sites": [["Fe", "1a", 0, 0, 0], ["Fe", "2e", 0, 0.5, 0.5], ["Co", "1c", 0.5, 0.5, 0]], "relaxed_in": "r²SCAN", "before_relaxation": {"source": "a calculated one from the Materials Project", "space_group": "P4/mmm", "cell": {"a": 4.024, "c": 2.828}, "sites": [["Fe", "1a", 0, 0, 0], ["Fe", "2e", 0, 0.5, 0.5], ["Co", "1c", 0.5, 0.5, 0]]}}, "notes_on_the_results": {"notes": ["Another structure of this formula, one built by analogy with a form of Fe₃Rh, in space group Fm-3m, lies 11 meV per atom above the crystal."]}, "run_times": {"relaxation_and_ground_state": ["The learned potential PET-OMat, first guess at the structure, which DFT may not use (4 atoms): 9 s on 4 vCPUs (AMD EPYC).", "r²SCAN single point, 16 runs: from 5 s (4 atoms, 882 k-points, light settings) to 18 s (8 atoms, 504 k-points, spin-polarised, light settings) on 4 vCPUs (AMD EPYC), summing to 2.7 min.", "r²SCAN single point, 2 runs (8 atoms, spin-polarised): 7 s (8×8×8 k-mesh, light settings) and 13 s (936 k-points) on 16 vCPUs (AMD EPYC).", "r²SCAN relaxation (4 atoms, 784 k-points, spin-polarised, 5 steps): 15 s on 4 vCPUs (AMD EPYC).", "r²SCAN relaxation, 3 runs (spin-polarised): from 13 s (4 atoms, 810 k-points, 8 steps) to 30 s (4 atoms, 4,608 k-points, 11 steps) on 16 vCPUs (AMD EPYC), summing to 58 s.", "r²SCAN single point, 2 runs (4 atoms, 882 k-points, spin-polarised, light settings): 74 to 79 s each on 4 vCPUs (AMD EPYC).", "r²SCAN relaxation, with its SCF unconverged (4 atoms, 784 k-points, spin-polarised, 7 steps): 1.8 min on 16 vCPUs (AMD EPYC).", "r²SCAN relaxation (4 atoms, 784 k-points, spin-polarised, 19 steps): 5.5 min on 16 vCPUs (AMD EPYC).", "r²SCAN single point with band energies (4 atoms, 4,608 k-points, bands at 385 k-points, spin-polarised): 12 s on 16 vCPUs (AMD EPYC).", "Together these used 2.7 vCPU-hours."]}}